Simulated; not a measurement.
{"material": "amorphous Sc₀.₆Y₀.₄O₁.₅ on monolayer MoS₂", "family": "amorphous insulators on monolayer channels", "design": {"channel": "MoS2", "host": "Sc", "guest": "Y", "share": 0.4, "nitrogen": 0}, "what": "one periodic stack of amorphous Sc₀.₆Y₀.₄O₁.₅ and monolayer MoS₂, with two interfaces", "formula": "Mo12Sc28Y18H8O73S24", "method": "A stack is periodic, with one perfect trigonal prismatic sheet of 12 formula units between the two faces of a film of the insulator. The film was melted and quenched alone by the learned potential PET-MAD, with every mass set to 25 u, and four hydrogens on each face, which extra anions balance (two H₂O in an oxide). Restraints kept it within 21 Å, the anions apart, and each hydrogen on an anion near its face. That potential, with D3's dispersion, laid the sheet on the film and set the stack's height. Then r²SCAN+rVV10 relaxed its atoms for up to about eight steps at Γ, and r²SCAN at one other k-point lined up the sheet and the film's middle by the potentials at their atoms. The insulator's edges are medians over 6 cells of the glass alone, which PET-MAD quenched and r²SCAN relaxed. They are from PBE0 with 1/ε∞ of exact exchange, in one snapshot of PET-MAD's zero-point and 300 K vibrations. The sheet is cut from the 2H crystal, as r²SCAN+rVV10 relaxes that. Its edges are the free sheet's in HSE06, each moved as spin–orbit coupling moves r²SCAN's. The code is our DFT code, but for the crystal, the spin–orbit shifts and the glass's ε∞, which are VASP's.", "check_against_measurements": {"summary": "This method failed its check, against 20 barriers for holes by photoemission on MoS₂ and WS₂ of one or more layers. A change of insulator was 1.31 eV off (root mean square), where 0.5 was allowed and predicting no change gives 1.28. The values were 1.0 eV off, and the worst, one each of TiO₂ and ZnO, 2.5 eV. Three changes of channel on silica were 0.95 eV off, against 0.57. Six conduction edges by internal photoemission were from 0.4 eV too low to 1.4 eV too high. These figures are from before hydrogen was tethered to the anions in the melt. The channel's gap, which the barrier for electrons subtracts, is unchecked, as are the density, the permittivity and the bonds.", "properties": {}}, "caveats": ["The barriers rest on the dipoles of the film's faces, which the potential and the assumed amount of hydrogen set, and the standard errors leave that out. The potential feels no long-range field, and nothing keeps a film unpolarised. So a stack's barriers are for the film's middle, between faces whose own can differ by 2 eV. An insulator that is grown on a sheet may meet it quite differently, and its screening of the sheet's gap isn't included.", "A stack has a gap if r²SCAN gives it over 0.3 eV at its one k-point. The others are averaged in, and the mean is unsound if they are the majority.", "By our own rule, a cell is partly crystallised if its cations' strongest Bragg peak is over half a perfect crystal's. Glassy ones have 0.15 to 0.4 of it, and some lie between.", "The hybrid's gaps of these glasses can miss those of real films by about 2 eV either way. Silica's is 9.9 eV against a measured 8.9 (Afanas'ev and Stesmans, 2000).", "The quick quench leaves defects in some films, such as molecules of water, or silicon with under four anions."], "this_stack": {"electron_barrier_ev": 3.327, "hole_barrier_ev": 0.395, "r2scan_gap_at_one_k_point_ev": 1.47}, "mean_of_all_stacks": {"electron_barrier_ev": 3.191, "hole_barrier_ev": 0.532, "percent_with_a_gap": 100.0}, "partly_crystallised": false, "strongest_bragg_peak_of_the_cations": 0.247, "closest_pair_across_without_hydrogen": {"atoms": "S–O", "angstrom": 2.94}, "hydrogens_on_no_anion": 0, "oxygens_with_two_or_more_hydrogens": 0, "quench_ps": 14.4, "structure_from_learned_potential": {"lattice_angstrom": [[11.0, 0.0, 0.0], [-5.5, 9.526, 0.0], [0.0, 0.0, 23.28]], "sites_fractional": [["Mo", 0.1947, 0.6768, 0.0551], ["S", 0.8601, 0.3449, 0.9874], ["S", 0.8588, 0.3429, 0.1213], ["Mo", 0.3594, 0.011, 0.0537], ["S", 0.0266, 0.6751, 0.9907], ["S", 0.0264, 0.6793, 0.1212], ["Mo", 0.1935, 0.1761, 0.0539], ["S", 0.8604, 0.8426, 0.9859], ["S", 0.8583, 0.8446, 0.12], ["Mo", 0.3588, 0.5107, 0.0532], ["S", 0.0298, 0.1819, 0.9884], ["S", 0.0264, 0.1773, 0.1196], ["Mo", 0.5275, 0.8452, 0.0519], ["S", 0.1923, 0.5113, 0.9869], ["S", 0.1948, 0.5108, 0.1213], ["Mo", 0.5283, 0.3441, 0.0546], ["S", 0.1923, 0.0094, 0.9864], ["S", 0.1925, 0.0106, 0.1206], ["Mo", 0.6935, 0.6761, 0.0529], ["S", 0.3611, 0.3432, 0.9879], ["S", 0.3594, 0.3447, 0.1201], ["Mo", 0.8595, 0.0111, 0.0524], ["S", 0.526, 0.6761, 0.9855], ["S", 0.5268, 0.6778, 0.1183], ["Mo", 0.6936, 0.1781, 0.0534], ["S", 0.3575, 0.8439, 0.9867], ["S", 0.3638, 0.8457, 0.1202], ["Mo", 0.8579, 0.5084, 0.0551], ["S", 0.5269, 0.1779, 0.987], ["S", 0.5264, 0.1765, 0.1211], ["Mo", 0.0264, 0.845, 0.054], ["S", 0.6937, 0.509, 0.9871], ["S", 0.6933, 0.5119, 0.1211], ["Mo", 0.0265, 0.3463, 0.0544], ["S", 0.6937, 0.0131, 0.9857], ["S", 0.6941, 0.0118, 0.1187], ["O", 0.6326, 0.0842, 0.5118], ["O", 0.2482, 0.8848, 0.2374], ["Sc", 0.2395, 0.6866, 0.5778], ["O", 0.9651, 0.0016, 0.6826], ["O", 0.4947, 0.6342, 0.7721], ["Sc", 0.1198, 0.105, 0.2998], ["O", 0.3771, 0.116, 0.8461], ["Sc", 0.4559, 0.743, 0.384], ["Sc", 0.9857, 0.3744, 0.5833], ["O", 0.8993, 0.5106, 0.7171], ["O", 0.0636, 0.4368, 0.3726], ["Sc", 0.3732, 0.3565, 0.2484], ["Y", 0.6194, 0.5752, 0.4463], ["O", 0.2153, 0.8272, 0.5345], ["Y", 0.0464, 0.0737, 0.444], ["O", 0.5035, 0.3496, 0.4306], ["Sc", 0.1707, 0.5106, 0.303], ["O", 0.3031, 0.9263, 0.7503], ["O", 0.1498, 0.0933, 0.526], ["O", 0.7772, 0.2714, 0.6083], ["O", 0.5856, 0.6557, 0.5264], ["O", 0.7603, 0.9007, 0.7845], ["Y", 0.4517, 0.9113, 0.2733], ["Y", 0.0956, 0.2543, 0.6994], ["O", 0.5503, 0.8909, 0.7132], ["O", 0.3865, 0.0576, 0.47], ["Y", 0.5962, 0.2736, 0.4981], ["Y", 0.2534, 0.8779, 0.8374], ["Sc", 0.9008, 0.5382, 0.8023], ["O", 0.5729, 0.8584, 0.4521], ["O", 0.0266, 0.6642, 0.3463], ["O", 0.739, 0.4175, 0.3213], ["O", 0.46, 0.8261, 0.5627], ["O", 0.8781, 0.7501, 0.5865], ["O", 0.8325, 0.3177, 0.8019], ["Sc", 0.7572, 0.927, 0.6942], ["O", 0.2211, 0.1405, 0.3802], ["O", 0.3038, 0.6988, 0.6598], ["O", 0.3411, 0.385, 0.8555], ["O", 0.8992, 0.023, 0.3694], ["O", 0.675, 0.4786, 0.6602], ["O", 0.8551, 0.7259, 0.2733], ["Sc", 0.5654, 0.2625, 0.3589], ["O", 0.6056, 0.8638, 0.2306], ["O", 0.9446, 0.0619, 0.2513], ["Sc", 0.669, 0.5465, 0.2919], ["O", 0.4424, 0.059, 0.3358], ["O", 0.7478, 0.9687, 0.6068], ["Y", 0.6653, 0.5833, 0.7429], ["O", 0.0093, 0.5725, 0.5861], ["O", 0.0885, 0.9132, 0.3198], ["O", 0.9949, 0.7155, 0.8659], ["Sc", 0.9099, 0.6277, 0.6442], ["O", 0.7157, 0.2578, 0.4135], ["Sc", 0.8931, 0.4652, 0.3877], ["O", 0.4541, 0.0526, 0.6204], ["O", 0.0175, 0.3954, 0.6668], ["O", 0.284, 0.2107, 0.7306], ["Sc", 0.1698, 0.5008, 0.4499], ["O", 0.2268, 0.3592, 0.3015], ["Sc", 0.391, 0.9059, 0.6828], ["Y", 0.9007, 0.8552, 0.8383], ["Y", 0.972, 0.0016, 0.5869], ["Sc", 0.8696, 0.1519, 0.806], ["O", 0.3976, 0.5513, 0.4135], ["O", 0.6824, 0.4575, 0.8131], ["O", 0.1121, 0.5968, 0.7951], ["Y", 0.9541, 0.6642, 0.5062], ["Y", 0.7634, 0.8864, 0.2967], ["Y", 0.2744, 0.5312, 0.8162], ["Y", 0.5927, 0.2287, 0.8112], ["O", 0.8494, 0.9957, 0.4956], ["O", 0.3393, 0.7012, 0.309], ["O", 0.0612, 0.554, 0.2426], ["O", 0.5895, 0.214, 0.7193], ["O", 0.1008, 0.7548, 0.6747], ["O", 0.889, 0.039, 0.876], ["O", 0.2116, 0.0543, 0.6321], ["Y", 0.7376, 0.06, 0.4194], ["O", 0.9888, 0.4944, 0.471], ["O", 0.2614, 0.1517, 0.2415], ["O", 0.8254, 0.5964, 0.4248], ["O", 0.2021, 0.505, 0.5412], ["O", 0.1083, 0.9773, 0.8103], ["Sc", 0.046, 0.7395, 0.2675], ["Sc", 0.6398, 0.0724, 0.5952], ["O", 0.0685, 0.2391, 0.5974], ["Y", 0.2466, 0.9422, 0.39], ["Sc", 0.9149, 0.7614, 0.3703], ["O", 0.0825, 0.2456, 0.797], ["O", 0.4318, 0.2588, 0.5611], ["O", 0.7088, 0.4978, 0.5268], ["Sc", 0.8014, 0.3015, 0.6997], ["O", 0.8801, 0.7236, 0.7628], ["O", 0.3022, 0.761, 0.426], ["O", 0.0376, 0.8631, 0.4398], ["Sc", 0.2459, 0.1885, 0.814], ["Sc", 0.2868, 0.0401, 0.5552], ["O", 0.8441, 0.145, 0.7191], ["O", 0.5506, 0.5223, 0.226], ["O", 0.6436, 0.7097, 0.668], ["Sc", 0.1178, 0.5824, 0.7095], ["Y", 0.266, 0.3326, 0.549], ["O", 0.687, 0.6956, 0.359], ["Sc", 0.5535, 0.8404, 0.7957], ["Sc", 0.6351, 0.575, 0.5945], ["Sc", 0.4269, 0.6152, 0.6827], ["O", 0.1805, 0.317, 0.4562], ["Sc", 0.4209, 0.8997, 0.4894], ["Sc", 0.6511, 0.8541, 0.531], ["O", 0.6103, 0.9303, 0.3421], ["O", 0.475, 0.372, 0.3221], ["O", 0.6366, 0.0464, 0.8378], ["Sc", 0.3296, 0.3499, 0.3857], ["Y", 0.1162, 0.9413, 0.7133], ["O", 0.3766, 0.7624, 0.8413], ["O", 0.2438, 0.4858, 0.7262], ["O", 0.4128, 0.4583, 0.6291], ["Y", 0.4461, 0.2499, 0.6592], ["H", 0.9969, 0.4879, 0.2151], ["H", 0.2562, 0.9787, 0.2379], ["H", 0.9557, 0.0748, 0.2104], ["H", 0.577, 0.7894, 0.2027], ["H", 0.6395, 0.0313, 0.8786], ["H", 0.9917, 0.6839, 0.905], ["H", 0.9475, 0.0939, 0.9075], ["H", 0.4317, 0.4184, 0.8728]]}, "structure_after_r2scan": {"lattice_angstrom": [[11.0, 0.0, 0.0], [-5.5, 9.526, 0.0], [0.0, 0.0, 23.28]], "sites_fractional": [["Mo", 0.2303, 0.6755, 0.0543], ["S", 0.8955, 0.3424, 0.986], ["S", 0.8958, 0.3409, 0.1207], ["Mo", 0.3949, 0.0083, 0.0528], ["S", 0.0633, 0.6731, 0.9881], ["S", 0.0619, 0.677, 0.1206], ["Mo", 0.2298, 0.1745, 0.0513], ["S", 0.8952, 0.8417, 0.9849], ["S", 0.8953, 0.8428, 0.1193], ["Mo", 0.396, 0.5081, 0.0523], ["S", 0.0636, 0.1775, 0.9854], ["S", 0.0636, 0.175, 0.1187], ["Mo", 0.5627, 0.8421, 0.0523], ["S", 0.2293, 0.5101, 0.9859], ["S", 0.2303, 0.5078, 0.1206], ["Mo", 0.5629, 0.3423, 0.0535], ["S", 0.2289, 0.0064, 0.9843], ["S", 0.2284, 0.0095, 0.1192], ["Mo", 0.7288, 0.6746, 0.0525], ["S", 0.3984, 0.3422, 0.9855], ["S", 0.3936, 0.3403, 0.1195], ["Mo", 0.8951, 0.0091, 0.0516], ["S", 0.5625, 0.6749, 0.9848], ["S", 0.5625, 0.6744, 0.1188], ["Mo", 0.7292, 0.1753, 0.053], ["S", 0.3946, 0.8414, 0.986], ["S", 0.3978, 0.8434, 0.1203], ["Mo", 0.8947, 0.5077, 0.0539], ["S", 0.5626, 0.1757, 0.986], ["S", 0.5619, 0.1745, 0.1205], ["Mo", 0.0626, 0.8425, 0.0525], ["S", 0.7294, 0.5075, 0.986], ["S", 0.7284, 0.5094, 0.121], ["Mo", 0.0628, 0.343, 0.0529], ["S", 0.7271, 0.0093, 0.9854], ["S", 0.7298, 0.0085, 0.1194], ["O", 0.6134, 0.0774, 0.512], ["O", 0.2364, 0.8736, 0.235], ["Sc", 0.2274, 0.6844, 0.5786], ["O", 0.948, 0.0059, 0.6848], ["O", 0.4729, 0.6316, 0.7683], ["Sc", 0.1042, 0.0998, 0.2998], ["O", 0.3808, 0.1399, 0.848], ["Sc", 0.4432, 0.7365, 0.3849], ["Sc", 0.9723, 0.3736, 0.5797], ["O", 0.9, 0.5115, 0.7181], ["O", 0.0521, 0.4346, 0.3746], ["Sc", 0.3611, 0.3534, 0.2493], ["Y", 0.6095, 0.5727, 0.4477], ["O", 0.2001, 0.8225, 0.5339], ["Y", 0.034, 0.0735, 0.4441], ["O", 0.4935, 0.3463, 0.4299], ["Sc", 0.1574, 0.5051, 0.3048], ["O", 0.3033, 0.9535, 0.7514], ["O", 0.1359, 0.0902, 0.5256], ["O", 0.7577, 0.2661, 0.6051], ["O", 0.5818, 0.6608, 0.527], ["O", 0.7313, 0.8534, 0.7797], ["Y", 0.4408, 0.9051, 0.2743], ["Y", 0.0728, 0.2489, 0.7002], ["O", 0.54, 0.9073, 0.7132], ["O", 0.3708, 0.0513, 0.4688], ["Y", 0.5828, 0.2691, 0.499], ["Y", 0.2605, 0.903, 0.8373], ["Sc", 0.9066, 0.553, 0.8021], ["O", 0.5588, 0.8553, 0.4518], ["O", 0.0141, 0.6606, 0.3482], ["O", 0.7307, 0.4141, 0.3212], ["O", 0.4485, 0.8305, 0.5635], ["O", 0.8756, 0.7559, 0.5869], ["O", 0.8319, 0.3431, 0.8217], ["Sc", 0.7379, 0.9305, 0.6928], ["O", 0.2073, 0.1357, 0.3792], ["O", 0.2978, 0.6873, 0.6585], ["O", 0.3377, 0.3967, 0.8588], ["O", 0.8887, 0.0178, 0.3674], ["O", 0.7015, 0.5173, 0.6625], ["O", 0.8438, 0.7189, 0.2721], ["Sc", 0.5555, 0.2582, 0.3592], ["O", 0.5882, 0.8487, 0.229], ["O", 0.9287, 0.0539, 0.2494], ["Sc", 0.6589, 0.5415, 0.2921], ["O", 0.4301, 0.0539, 0.3352], ["O", 0.7363, 0.9754, 0.6068], ["Y", 0.6739, 0.6195, 0.7428], ["O", 0.0005, 0.574, 0.5901], ["O", 0.077, 0.9085, 0.3184], ["O", 0.0001, 0.7304, 0.8655], ["Sc", 0.9163, 0.6478, 0.6495], ["O", 0.7045, 0.2546, 0.4141], ["Sc", 0.8815, 0.4616, 0.3907], ["O", 0.4305, 0.0457, 0.6248], ["O", 0.9995, 0.3873, 0.6635], ["O", 0.261, 0.2092, 0.7311], ["Sc", 0.1627, 0.503, 0.4514], ["O", 0.2159, 0.3557, 0.3031], ["Sc", 0.3596, 0.8919, 0.6837], ["Y", 0.8952, 0.8573, 0.8351], ["Y", 0.9605, 0.0048, 0.5879], ["Sc", 0.8684, 0.1844, 0.812], ["O", 0.3909, 0.5476, 0.4134], ["O", 0.6891, 0.4914, 0.8124], ["O", 0.1123, 0.603, 0.7916], ["Y", 0.9449, 0.6636, 0.5087], ["Y", 0.7504, 0.8792, 0.2966], ["Y", 0.2646, 0.5326, 0.8139], ["Y", 0.5963, 0.2585, 0.8122], ["O", 0.8355, 0.9988, 0.494], ["O", 0.3255, 0.6968, 0.3094], ["O", 0.0383, 0.5391, 0.2444], ["O", 0.5883, 0.248, 0.7207], ["O", 0.1232, 0.7718, 0.6741], ["O", 0.875, 0.0374, 0.8722], ["O", 0.1918, 0.0589, 0.6318], ["Y", 0.724, 0.0557, 0.4194], ["O", 0.9765, 0.4878, 0.475], ["O", 0.2427, 0.1507, 0.2385], ["O", 0.8158, 0.5936, 0.4263], ["O", 0.1933, 0.5041, 0.5419], ["O", 0.1053, 0.9922, 0.814], ["Sc", 0.0338, 0.7335, 0.2694], ["Sc", 0.6124, 0.0625, 0.5957], ["O", 0.056, 0.2394, 0.5959], ["Y", 0.2328, 0.9418, 0.3901], ["Sc", 0.9031, 0.7579, 0.3718], ["O", 0.0787, 0.2636, 0.8027], ["O", 0.4174, 0.2479, 0.5608], ["O", 0.6959, 0.4954, 0.5271], ["Sc", 0.7873, 0.3095, 0.6914], ["O", 0.9045, 0.7458, 0.7545], ["O", 0.2845, 0.742, 0.4285], ["O", 0.0258, 0.8627, 0.4397], ["Sc", 0.2389, 0.2019, 0.8153], ["Sc", 0.2699, 0.0344, 0.5555], ["O", 0.8299, 0.1572, 0.7273], ["O", 0.5391, 0.5216, 0.2255], ["O", 0.627, 0.7173, 0.6649], ["Sc", 0.1101, 0.5737, 0.7065], ["Y", 0.2546, 0.3273, 0.5491], ["O", 0.6774, 0.69, 0.3586], ["Sc", 0.5413, 0.8425, 0.7931], ["Sc", 0.6386, 0.5824, 0.5947], ["Sc", 0.4112, 0.5981, 0.6809], ["O", 0.1738, 0.3159, 0.4562], ["Sc", 0.4036, 0.893, 0.4889], ["Sc", 0.6394, 0.8573, 0.5311], ["O", 0.5987, 0.9238, 0.3418], ["O", 0.4647, 0.3654, 0.3209], ["O", 0.6325, 0.0558, 0.8319], ["Sc", 0.3198, 0.3458, 0.3864], ["Y", 0.107, 0.9493, 0.7157], ["O", 0.3705, 0.7735, 0.8414], ["O", 0.2257, 0.4737, 0.7241], ["O", 0.4108, 0.4457, 0.6299], ["Y", 0.42, 0.2418, 0.6607], ["H", 0.9432, 0.4624, 0.2396], ["H", 0.2421, 0.9658, 0.2356], ["H", 0.9477, 0.0633, 0.2088], ["H", 0.5515, 0.7561, 0.2124], ["H", 0.6264, 0.0379, 0.8728], ["H", 0.9983, 0.6928, 0.9032], ["H", 0.9509, 0.0937, 0.8983], ["H", 0.4345, 0.4329, 0.8693]]}, "definitions": "The barrier for holes is the channel's valence edge less the insulator's, and that for electrons is the insulator's conduction edge less the channel's. By our own rule, the glass's valence edge passes over one filled level for every 20 anions, which in oxides usually puts it 0.2 to 0.7 eV under the highest, and with nitrogen can put it further. Its conduction edge passes over up to as many empty levels that are spread over fewer than ten atoms.", "run_times": ["r²SCAN and HSE06 on the channel in our DFT code, 2 runs (3 to 12 atoms): 8 to 30 s each on 16 vCPUs (AMD EPYC, Intel Xeon).", "melt, quench and vibrations of the glass with PET-MAD, 6 runs (100 atoms): 2,386 to 2,491 s each on 4 vCPUs (AMD EPYC).", "r²SCAN relaxation of the glass in our DFT code, 6 runs (100 atoms): 140 to 402 s each on 16 vCPUs (AMD EPYC, Intel Xeon).", "levels of the glass in our DFT code, once with HSE06 and twice with dielectric-dependent PBE0, 6 runs (100 atoms): 221 to 456 s each on 16 vCPUs (AMD EPYC, Intel Xeon).", "melt and quench of the film with PET-MAD, 16 runs (127 atoms): 1,159 to 7,554 s each on 4 vCPUs (AMD EPYC, Intel Xeon).", "relaxation of the sheet on the film with PET-MAD and D3, 16 runs (163 atoms): 347 to 991 s each on 4 vCPUs (AMD EPYC, Intel Xeon).", "r²SCAN+rVV10 relaxation of the stack in our DFT code, 16 runs (163 atoms): 68 to 150 s each on 16 vCPUs (AMD EPYC, Intel Xeon)."]}